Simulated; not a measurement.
{"formula": "TiAuIn", "space_group": "F-43m", "property": "piezoelectric response", "method": {"name": "r²SCAN, from the Berry phases and stresses of strained cells, the Born charges and the vibrations at Γ, at 0 K", "program": "dft", "known_error": "In our tests of r²SCAN on three crystals like wurtzite, d₃₃ was 2 to 20% from the measured one, and a soft crystal's coefficients, or those whose electrons' and atoms' parts largely cancel, can be much further off."}, "notes": ["The coefficients are the independent ones of one domain, in Voigt's notation, with x along a and y in the plane of a and b. e is for a held strain, and d for a free crystal. Both change sign in the inverted crystal.", "The values leave out spin–orbit coupling.", "The remaining notes are on the crystal's structure and ground state.", "In an intermetallic compound, boride, carbide or silicide of a transition metal, the gap in r²SCAN can be too wide as well as too narrow."], "caution": "The crystal's structure or ground state is in some doubt; see the notes after the results.", "values": {"largest_longitudinal_e_C_per_m2": 0.13, "largest_longitudinal_d_pC_per_N": 1.1, "largest_shear_d_pC_per_N": 2.0, "size_of_hydrostatic_d_pC_per_N": 0.0, "largest_longitudinal_g_mV_m_per_N": 4.4, "largest_thickness_coupling_k2_percent": 0.0, "largest_shear_thickness_coupling_k2_percent": 0.1, "largest_clamped_film_e31f_C_per_m2": 0.12, "largest_harvesting_figure_GPa": 0.06, "e_C_per_m2": {"e14": -0.11}, "d_pC_per_N": {"d14": -2.0}, "elastic_constants_GPa": {"C11": 164, "C12": 95.5, "C44": 58.0}}, "structure": {"cell": {"a": 6.29}, "sites": [["Ti", "4a", 0, 0, 0], ["Au", "4c", 0.25, 0.25, 0.25], ["In", "4b", 0.5, 0.5, 0.5]], "relaxed_in": "r²SCAN", "starting_structure": "a calculated one from the Alexandria database"}, "ground_state": {"method": "r²SCAN", "program": "dft", "energy_above_hull_meV_per_atom": 4, "magnetic_order": "none"}, "notes_on_the_results": {"notes": ["The longitudinal e is largest in size along [111], at −0.13 C/m². Of that, −0.13 comes from the electrons with the atoms held, and 0.00 from the atoms' shifts.", "A plate's most nearly longitudinal thickness vibration has a coupling k² of under 0.1%, however the plate is cut. A shear thickness vibration's k² is up to 0.1%, with the normal along [110]. Its motion is along (x, y, z) = (0.00, 0.00, 1.00), with an e of 0.11 C/m² in size and a stiffness at zero field of 58.0 GPa. The static permittivity along that normal is 29.1.", "In a film that its substrate holds in the plane, the transverse coefficient e₃₁,f, which is the charge on its faces for a stretch in the plane, is up to 0.12 C/m² in size, with the film's normal along (x, y, z) = (0.54, 0.54, 0.64). With that normal, e₃₁,f is +0.12 C/m² for a stretch along (x, y, z) = (0.71, −0.71, 0.00), against +0.11 for one across that. Of the +0.12, +0.12 comes from the electrons with the atoms held, and 0.00 from the atoms' shifts. The harvesting figure e₃₁,f²/ε is up to 0.06 GPa, with the normal along (x, y, z) = (0.54, 0.54, 0.64), where the film's relative permittivity is 29.1.", "In size, the largest longitudinal d is 1.1 pC/N, along [111]. The largest voltage coefficient g of a plate with electrodes on its faces, which is d over the free crystal's permittivity, both along its normal, is 4.4 mV m/N, along [111]. The largest shear coefficient of any cut is 2.0 pC/N in size, with the field along [001], and the shear in the plane normal to the field. The crystal isn't polar, so an equal pressure on all sides gives no polarisation.", "The remaining notes are on the crystal's structure and ground state.", "Learned potentials relaxed some other structures of this formula and put them higher, and DFT didn't calculate them, so one may still be lower."]}, "run_times": {"this_property": ["r²SCAN DFPT Γ-point phonons, permittivity and Born charges with their ground state (3 atoms, 7×7×7 k-mesh, further k-points of its own for the field's response): 21 s on 4 vCPUs (Intel Xeon).", "r²SCAN single point with Berry-phase polarisation, 3 runs (3 atoms, 10×10×10 k-mesh): 8 to 16 s each on 4 vCPUs, summing to 38 s.", "Together these used 3.9 vCPU-minutes."]}}